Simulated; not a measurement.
{"formula": "MnNi4", "space_group": "Immm", "property": "phonon-limited electrical resistivity", "method": {"name": "Harmonic phonons and their coupling to each spin's electrons by linear response in PBEsol, without spin–orbit coupling, and then the Boltzmann equation with the spins held in the ground state's order, whose result our own script scales to the converged plasma energies", "program": "dft", "known_error": "It leaves out magnons and disorder of the spins, and in our tests it gave 0.24 to 0.79 times the measured resistivities of seven magnets that are ordered at 300 K, and Fe's current a polarisation of 21%, against 77% measured in a film (arXiv:2412.20531)."}, "notes": ["Its metals are perfectly ordered here, and a real alloy of them may not be. The resistivity is the ordered model's. Scattering by disorder is left out, and can far outweigh the phonons', so the disordered alloy's may be many times higher.", "The mesh of phonons stands for a supercell 12 Å wide.", "The resistivity that is given without an axis is the inverse of the conductivity's mean over directions, any mean free path is a mean too, and each plasma energy a root mean square.", "Magnons and disorder of the spins are left out. They add to the resistivity and mix the two spins' currents, the more so the nearer the ordering temperature is, which isn't calculated here.", "A magnet's phonons are interpolated plainly, with no correction from the mesh for the Fermi surface, which can put λ a fifth or more off.", "These numbers are for spins that are held in order, which can itself make directions differ. If the real crystal orders only below 300 K, or not at all, then at 300 K its current isn't polarised, and any disordered moments may scatter more than the phonons do.", "It's in PBEsol since we don't run r²SCAN's linear response on magnets.", "The remaining notes are on the crystal's structure and ground state.", "Another structure of this formula, one from Alexandria in space group I4/m, lies 20 meV per atom below the crystal.", "r²SCAN can give a metal moments that are too large, or that the real one lacks, and can choose the wrong order."], "caution": "Some of these results are doubtful; see the notes after them.", "values": {"resistivity_300K_microohm_cm": 26, "resistivity_by_axis_300K_microohm_cm": {"a": 18, "b": 28, "c": 39}, "current_weighted_mean_free_path_300K_nm": 5.5, "currents_spin_polarisation_towards_the_majority_percent": 14, "largest_size_of_that_polarisation_along_any_direction_percent": 57, "carriers_by_spin": {"majority": {"plasma_energy_eV": 3.3, "states_at_fermi_level_per_eV_per_atom": 0.71, "electron_phonon_coupling_lambda": 0.54, "transport_electron_phonon_coupling": 0.5}, "minority": {"plasma_energy_eV": 2.6, "states_at_fermi_level_per_eV_per_atom": 0.89, "electron_phonon_coupling_lambda": 0.35, "transport_electron_phonon_coupling": 0.41}}}, "structure": {"cell": {"a": 2.574, "b": 3.417, "c": 12.697}, "sites": [["Mn", "2a", 0, 0, 0], ["Ni", "4i", 0, 0, 0.2025], ["Ni", "4i", 0, 0, 0.3948]], "relaxed_in": "r²SCAN", "starting_structure": "a calculated one from the Alexandria database"}, "ground_state": {"method": "r²SCAN", "program": "dft", "energy_above_hull_meV_per_atom": 74, "magnetic_order": "ferromagnetic"}, "notes_on_the_results": {"notes": ["The values aren't for the structure given, but for the one to which it relaxes again in PBEsol, where its volume is 4.7% smaller and its cell's proportions change by 6%. The moments within its atoms' spheres are 29% below the ground state's, and its net moment is 4.79 μB per formula unit, against the ground state's 6.54.", "The current is shared between the spins by Ziman's formula, as if only phonons scattered, and no collision flipped a spin. Its polarisation is then +14% in the mean over directions, and runs from −28% to +57% with the direction.", "Any mean free path isn't scaled to the converged plasma energies, and its convergence wasn't checked. With an eighth of the points on the mesh for the Fermi surface, the resistivity differs by up to 5%. For a spin that carries much of the current, the density of states on the mesh for the Fermi surface is 10% below the converged one, so λ is probably about as much too low. The phonons' own mesh wasn't refined. The phonons were calculated directly at none of the wavevectors that would double the primitive cell, so an instability there could be missed."]}, "run_times": {"this_property": ["PBEsol single point, 2 runs (5 atoms, spin-polarised): 8 s (160 k-points) and 25 s (1,620 k-points) on 4 vCPUs (Intel Xeon).", "PBEsol relaxation (5 atoms, 640 k-points, spin-polarised, 8 steps): 36 s on 4 vCPUs (Intel Xeon).", "PBEsol DFPT electron–phonon coupling with its ground state and Boltzmann resistivity (5 atoms, 675 k-points, 25-point q-mesh, 12,800-point fine k- and q-mesh, spin-polarised): 1.8 h on 60 vCPUs (Intel Xeon).", "Together these used 106 vCPU-hours."]}}